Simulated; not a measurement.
{"formula": "Ti6NbRu5", "space_group": "Immm", "property": "electric field gradients and quadrupole couplings", "method": {"name": "r²SCAN", "program": "dft", "known_error": "In our tests on 74 crystals, 83 quadrupole couplings of various elements lay typically 10% from the measured ones, and within 25% four times in five, though small ones can be far off."}, "notes": ["The gradients are for atoms at rest. Vzz is the tensor's principal value of largest size. A coupling is the size of eQVzz/h, for the isotope's tabulated quadrupole moment Q (Stone, IAEA, INDC(NDS)-0833, 2021). A site's number counts its element's sites in the structure's order."], "caution": "Some of these results are doubtful; see the notes after them.", "values": {"sites": {"Ti1": {"Vzz_1e21_V_per_m2": -0.39, "asymmetry": 0.9, "isotope": "49Ti", "quadrupole_coupling_size_MHz": 2.33, "highest_NQR_line_MHz": 0.455}, "Ti2": {"Vzz_1e21_V_per_m2": 0.45, "asymmetry": 0.01, "isotope": "49Ti", "quadrupole_coupling_size_MHz": 2.69, "highest_NQR_line_MHz": 0.576}, "Nb": {"Vzz_1e21_V_per_m2": -1.33, "asymmetry": 0.49, "Vzz_axis": "along c", "isotope": "93Nb", "quadrupole_coupling_size_MHz": 10.3, "highest_NQR_line_MHz": 1.68}, "Ru1": {"Vzz_1e21_V_per_m2": -5.34, "asymmetry": 0.29, "isotope": "101Ru", "quadrupole_coupling_size_MHz": 59.4, "highest_NQR_line_MHz": 17.5}, "Ru2": {"Vzz_1e21_V_per_m2": 2.69, "asymmetry": 0.51, "isotope": "101Ru", "quadrupole_coupling_size_MHz": 29.9, "highest_NQR_line_MHz": 8.59}, "Ru3": {"Vzz_1e21_V_per_m2": -0.61, "asymmetry": 0.61, "isotope": "101Ru", "quadrupole_coupling_size_MHz": 6.73, "highest_NQR_line_MHz": 1.9}}}, "structure": {"cell": {"a": 4.376, "b": 6.185, "c": 13.134}, "sites": [["Ti", "4g", 0, 0.2556, 0], ["Ti", "8l", 0, 0.2478, 0.3309], ["Nb", "2b", 0, 0.5, 0.5], ["Ru", "2c", 0.5, 0.5, 0], ["Ru", "4i", 0, 0, 0.168], ["Ru", "4j", 0.5, 0, 0.3331]], "relaxed_in": "r²SCAN", "starting_structure": "a guess, made by putting other elements into a known structure and scaling its cell"}, "ground_state": {"method": "r²SCAN", "program": "dft", "energy_above_hull_meV_per_atom": 56, "magnetic_order": "none"}, "notes_on_the_results": {"notes": ["By Löwdin's projections, Nb's d orbitals hold 4.67 electrons, and dxy + dx²−y² − (dxz + dyz)/2 − dz² is +0.04, with z along the axis of Vzz. These counts move charge from anions to cations, so they compare only between sites with like neighbours, and to about 0.03 electron. A positive imbalance makes Vzz more positive, but uneven p orbitals, which aren't counted, often outweigh it.", "At Ti1, Ti2, Ru1, Ru2 and Ru3, a coarser mesh of k-points may change the gradient by up to a quarter, or by 0.04 × 10²¹ V/m² where it is small.", "Where the asymmetry is near 1, Vzz's sign and axis say little."]}, "run_times": {"this_property": ["r²SCAN single point with electric field gradients (12 atoms, 1,125 k-points): 13 s on 16 vCPUs (AMD EPYC).", "r²SCAN single point with electric field gradients (12 atoms, 480 k-points): 31 s on 4 vCPUs (AMD EPYC).", "r²SCAN single point (12 atoms, 480 k-points): 50 s on 4 vCPUs (AMD EPYC).", "Together these used 8.9 vCPU-minutes."]}}